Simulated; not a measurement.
{"formula": "RhAg7", "space_group": "Fm-3m", "property": "plasma frequency and Fermi velocity", "method": {"name": "r²SCAN", "program": "The DFT code and BoltzTraP2 26.3.1", "known_error": "In our tests on 28 metals, its plasma frequencies missed the measured ones by 13% in the median and were mostly too high, most of all in the magnets Fe and FeSn, at 1.7 and 2.6 times the measured."}, "notes": ["BoltzTraP2 interpolated the bands from 72 irreducible k-points. The sums over the Fermi surface are at 300 K, without spin–orbit coupling. The plasma frequency is Drude's, unscreened. All electrons are taken to have one mean free path λ, which isn't calculated. Correlations that make electrons heavier are left out."], "structure": {"cell": {"a": 8.123}, "sites": [["Rh", "4a", 0, 0, 0], ["Ag", "4b", 0.5, 0.5, 0.5], ["Ag", "24d", 0, 0.25, 0.25]], "relaxed_in": "r²SCAN", "starting_structure": "a calculated one from the Alexandria database"}, "values": {"plasma_frequency_eV": 5.21, "rms_fermi_velocity_1e5_m_per_s": 6.75, "resistivity_times_mean_free_path_1e-16_ohm_m2": 12.9}, "ground_state": {"method": "r²SCAN", "program": "dft", "energy_above_hull_meV_per_atom": 83, "magnetic_order": "none"}, "notes_on_the_results": {"notes": ["On their own k-mesh, these sums have 0.38 states per eV and atom at the Fermi level."]}, "run_times": {"this_property": ["r²SCAN single point with band energies, 2 runs (8 atoms, 7×7×7 k-mesh): 19 s (bands at 29 k-points) and 26 s (bands at 72 k-points) on 4 vCPUs (Intel Xeon).", "r²SCAN single point with band energies (8 atoms, 7×7×7 k-mesh, bands at 320 k-points): 13 s on 16 vCPUs (Intel Xeon).", "BoltzTraP2, band interpolation and Boltzmann transport, 2 runs (8 atoms, 9 bands): 16 s (72 irreducible k-points) and 19 s (29 irreducible k-points) on 4 vCPUs (AMD EPYC).", "Together these used 8.8 vCPU-minutes."]}}